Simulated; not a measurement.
{"formula": "Ta6Nb3Mo", "space_group": "P2_1/m", "property": "electric field gradients and quadrupole couplings", "method": {"name": "r²SCAN", "program": "dft", "known_error": "In our tests on 74 crystals, 83 quadrupole couplings of various elements lay typically 10% from the measured ones, and within 25% four times in five, though small ones can be far off."}, "notes": ["Spin–orbit coupling is left out, which can move the gradients at and beside Ta. In our tests it moved some heavy elements' by next to nothing, and Bi's in Bi₂Se₃ by over half."], "caution": "Some of these results are doubtful; see the notes after them.", "values": {"sites": null}, "structure": {"cell": {"a": 8.069, "b": 4.649, "c": 9.84, "beta": 105.7}, "sites": [["Ta", "2e", 0.0502, 0.25, 0.3918], ["Ta", "2e", 0.1509, 0.25, 0.6973], ["Ta", "2e", 0.2411, 0.25, 0.0011], ["Ta", "2e", 0.4503, 0.25, 0.599], ["Ta", "2e", 0.655, 0.25, 0.1964], ["Ta", "2e", 0.8556, 0.25, 0.8078], ["Nb", "2e", 0.353, 0.25, 0.3009], ["Nb", "2e", 0.5441, 0.25, 0.8977], ["Nb", "2e", 0.7551, 0.25, 0.4999], ["Mo", "2e", 0.9488, 0.25, 0.1007]], "relaxed_in": "r²SCAN", "starting_structure": "a calculated one from the Alexandria database"}, "ground_state": {"method": "r²SCAN", "program": "dft", "energy_above_hull_meV_per_atom": 18, "magnetic_order": "none"}, "notes_on_the_results": {"notes": ["The gradients are for atoms at rest. Vzz is the tensor's principal value of largest size, in 10²¹ V/m², and η its asymmetry. C_Q is the size of eQVzz/h, for ⁹³Nb, which has spin 9/2 and Q = −320 mb (Stone, IAEA, INDC(NDS)-0833, 2021). A site's number counts its element's sites in the structure's order. None is given as a value, since a gradient at Nb didn't settle.", "The gradient at Nb1 didn't settle, since its Vzz of about −0.48 changes by 0.13 on a coarser mesh of k-points.", "At Nb2, Vzz = −0.99 at 83° to its shortest bond (to Ta) and η = 0.26, so ⁹³Nb has C_Q = 7.65 MHz and its highest NQR line at 1.27 MHz. A coarser mesh of k-points changes it by 13%.", "The gradient at Nb3 didn't settle, since its Vzz of about −0.47 changes by 0.12 on a coarser mesh of k-points.", "By Löwdin's projections, Nb2's d orbitals hold 4.42 electrons, and dxy + dx²−y² − (dxz + dyz)/2 − dz² is +0.03, with z along the axis of Vzz. These counts move charge from anions to cations, so they compare only between sites with like neighbours, and to about 0.03 electron. A positive imbalance makes Vzz more positive, but uneven p orbitals, which aren't counted, often outweigh it.", "Vzz at other sites: Ta1 −5.72, Ta2 −0.50, Ta3 +2.23, Ta4 −3.82 (with η = 0.86, so of unsure sign), Ta5 +1.29 (with η = 0.97, so of unsure sign), Ta6 −1.68, Mo +0.81. Vzz at Ta2 and Ta5 is unsure, since it changes much with the k-points.", "At another element's site that isn't called unsure, a coarser mesh of k-points may change the gradient by up to a quarter, or by 0.04 × 10²¹ V/m² where it is small."]}, "run_times": {"this_property": ["r²SCAN single point with electric field gradients, 2 runs (20 atoms): 21 s (240 k-points) and 66 s (540 k-points) on 16 vCPUs.", "r²SCAN single point (20 atoms, 240 k-points): 36 s on 16 vCPUs (AMD EPYC).", "Together these used 33 vCPU-minutes."]}}